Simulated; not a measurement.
{"material": "amorphous SiO₂/largely crystalline HfO₂ with an oxide layer of 75% Gd and 25% Be", "family": "dipole layers between amorphous silica and largely crystalline hafnia", "design": {"dopant": "Be", "codopant": "Gd", "share": 75}, "added_cations_1e14_per_cm2": {"Be": 1.81, "Gd": 5.44}, "method": "Learned potentials made this structure. NEP89 quenched the two films, and PET-MAD relaxed them, and then, with every mass set to 25 u, melted the middle of the stack at 5000 K, held it at 3200 K for 4.5 ps, cooled it to 1400 K in 9 ps and then to 100 K, and relaxed it. r²SCAN in VASP at 420 eV (PAW, Γ point, dipole correction) then relaxed it for up to 12 steps, towards 0.12 eV/Å. Atoms tagged 0 stayed where the potentials put them, and those tagged 2 moved as one body. A threshold shift is the vacuum step of a blank, which is the same stack with a layer of HfO₂, less this stack's. The learned potential is poor for open 4f shells, so it melted Y in place of Gd, and only the DFT relaxation tells the two apart. There Gd is trivalent, with its 4f electrons held in the core, so their levels are left out of the gap. Our DFT code has no PAW file of Eu, Gd or Yb with 4f in the core, so VASP calculated these cells. The undoped ones are our DFT code's.", "check_against_measurements": "This method missed its check: for six elements, differences between mean shifts were 0.32 V off, where 0.25 was allowed and predicting no change gives 0.44. That supports a large change's direction, and not its size. The other quantities are unchecked. No measured shift was compared for Be. Measured with Gd alone, in other stacks: about −0.35 V from a cap of unknown dose, though +0.11 V without the gate's silicon overlayer (Caraveo-Frescas et al., Applied Physics Letters, 2012).", "limits": "There is no silicon channel, gate metal or fixed charge, and the layer was put at the interface by hand. The potentials have no explicit long-range electrostatics. PET-MAD's energies favour large dipoles more than r²SCAN's do, so it probably exaggerates differences between layers. The slab's free faces can set its gap. The melt's height is fixed by an assumed volume for each oxide, which the added thickness mostly repeats.", "note": "This is one small glass. Its step scatters from glass to glass by 0.6 to 1.2 V, depending on the layer, so only the mean of many is a prediction. A state's shares are of its weight inside VASP's PAW spheres, and another division would give other shares.", "zero_of_the_shifts": "The blank only adds HfO₂ to HfO₂, which should shift nothing, yet its vacuum step lies 0.26 ± 0.05 V from that of the stack with no layer, for an unknown cause. So the zero of these shifts is unsure by about that much, and those from the blank were mostly more negative than the measured ones.", "threshold_shift_of_all_cells_V": {"mean": -0.339, "standard_error": 0.062, "cells": 125, "mean_from_the_stack_with_no_layer": -0.072}, "r2SCAN": {"vacuum_step_hafnia_less_silica_eV": -2.219, "slab_gap_eV": 3.213, "highest_filled_state_shares": {"O": 0.97, "Si": 0.01, "Hf": 0.0, "Gd": 0.02, "Be": 0.01}, "lowest_empty_state_shares": {"O": 0.15, "Si": 0.0, "Hf": 0.85, "Gd": 0.0, "Be": 0.0}, "threshold_shift_V": 0.989, "largest_force_left_eV_per_angstrom": 0.078, "dopants": {"Be": {"effective_coordination_number": 2.8, "oxygen_bond_angstrom": 1.572, "share_of_its_oxygens_on_Si": 0.6, "share_of_its_oxygens_on_Hf": 0.2}, "Gd": {"effective_coordination_number": 5.1, "oxygen_bond_angstrom": 2.284, "share_of_its_oxygens_on_Si": 0.41, "share_of_its_oxygens_on_Hf": 0.59}}, "Si_O_Si_bridges": 40, "oxygens_on_one_Si": 16, "O_O_bonds": 0}, "structure_from_the_learned_potentials": {"cell_angstrom": [10.5, 10.5, 28.0], "elements": "O Si O O Si Si O O O O O Si O Si O Si O O Si O O O O Si Si O Si O Si O Si O O O Si Si O O Si O O O Si O Si O Si Si Si O O O Si Si O O O Si O O O O O O O Si O O O O O O O O O Hf Hf O O O O O O O O Hf O O O O O O O Hf O O O O O O Hf Hf O O O O Hf O Hf Hf O O O Hf Hf O O O O Hf O O O Hf O Hf O O O Hf Hf Hf O Hf O Hf O Hf Hf Hf Hf O O Hf O O Gd Gd O O Gd Be O Gd O O O O Gd Gd O Be O", "tags": "1000001100100110001011011011110010101011100100010011000011100010000010102122111222221221122212122111122111111221111212211121222222222211112211111111111111111111111", "positions_angstrom": [[8.337, 9.452, 9.66], [5.124, 1.172, 6.222], [5.323, 3.706, 8.56], [8.865, 1.651, 5.925], [7.66, 2.62, 6.444], [10.136, 1.412, 6.895], [7.227, 10.156, 16.804], [4.069, 0.49, 10.246], [8.237, 4.099, 6.191], [4.528, 6.225, 8.566], [7.898, 4.663, 15.031], [8.641, 9.618, 8.052], [7.549, 8.554, 5.2], [4.871, 0.083, 11.626], [2.742, 3.124, 12.194], [0.167, 6.698, 8.586], [8.772, 8.165, 7.35], [3.753, 8.69, 9.027], [3.004, 10.068, 9.406], [9.89, 0.076, 7.773], [9.453, 1.652, 10.22], [5.144, 1.323, 12.566], [0.75, 8.021, 7.79], [7.317, 6.455, 12.634], [2.329, 9.651, 12.106], [2.434, 0.303, 8.085], [7.195, 8.696, 10.545], [7.702, 7.743, 11.685], [2.095, 3.934, 10.888], [3.462, 4.372, 10.09], [5.025, 7.752, 8.61], [9.002, 6.321, 5.381], [6.218, 2.169, 10.332], [10.246, 2.674, 7.923], [1.869, 2.121, 13.207], [6.013, 2.256, 8.756], [0.238, 2.232, 13.071], [3.163, 4.462, 7.162], [10.196, 2.902, 9.573], [1.272, 5.132, 11.628], [6.37, 9.961, 11.218], [3.552, 1.296, 5.841], [1.809, 5.321, 6.86], [3.967, 9.331, 12.242], [9.44, 5.14, 6.41], [1.423, 5.681, 8.413], [2.34, 0.419, 6.476], [7.589, 3.177, 14.412], [8.935, 7.883, 5.741], [7.305, 10.165, 7.327], [1.898, 9.663, 10.535], [7.29, 3.001, 12.856], [4.047, 4.688, 8.554], [1.264, 8.144, 6.24], [5.156, 1.198, 7.86], [0.493, 4.634, 6.14], [6.218, 7.838, 9.641], [9.765, 1.276, 13.999], [9.667, 4.283, 10.179], [9.471, 5.82, 7.887], [0.996, 1.225, 6.07], [10.416, 8.448, 5.337], [8.789, 2.213, 14.906], [2.024, 6.709, 5.994], [6.22, 2.295, 5.732], [6.49, 9.203, 6.279], [7.465, 2.416, 8.048], [5.609, 8.139, 7.134], [10.331, 6.882, 10.122], [2.268, 9.375, 5.953], [2.212, 0.65, 12.694], [5.518, 10.246, 5.544], [4.613, 4.737, 22.75], [2.631, 5.753, 17.908], [7.098, 9.986, 20.982], [8.572, 2.986, 22.369], [8.512, 6.362, 18.833], [2.754, 0.528, 17.94], [2.985, 5.469, 13.973], [1.848, 2.983, 20.984], [4.615, 8.235, 22.747], [7.095, 2.987, 20.987], [9.82, 2.994, 20.782], [4.616, 1.236, 22.747], [8.034, 6.49, 16.799], [5.983, 4.737, 21.277], [4.573, 9.988, 20.79], [9.795, 4.854, 18.91], [0.572, 9.355, 16.98], [1.848, 6.482, 20.986], [2.173, 1.231, 22.797], [9.868, 1.238, 22.736], [6.068, 1.07, 19.122], [0.734, 4.733, 21.269], [5.548, 3.27, 17.813], [7.427, 8.237, 22.798], [2.172, 4.73, 22.799], [8.078, 3.279, 17.492], [0.544, 4.995, 14.229], [5.252, 8.612, 15.738], [0.929, 9.054, 14.914], [0.737, 8.232, 21.266], [4.569, 6.488, 20.791], [4.95, 0.876, 16.886], [6.698, 5.435, 18.774], [6.654, 7.171, 13.978], [3.83, 9.642, 16.648], [2.452, 7.869, 15.684], [1.722, 1.468, 16.426], [0.738, 1.232, 21.266], [7.428, 1.235, 22.797], [2.571, 10.398, 15.339], [8.868, 0.269, 13.163], [7.127, 9.784, 18.772], [4.118, 1.994, 18.397], [2.173, 8.234, 22.797], [0.191, 0.522, 15.085], [7.097, 6.486, 20.987], [1.85, 9.983, 20.981], [6.852, 1.698, 17.126], [6.004, 8.233, 19.15], [6.359, 2.84, 15.433], [9.866, 4.738, 22.743], [9.735, 2.854, 18.511], [9.868, 8.234, 22.738], [8.574, 6.484, 22.37], [4.568, 2.991, 20.792], [9.82, 6.487, 20.782], [7.426, 4.736, 22.8], [3.318, 2.982, 22.376], [8.574, 9.984, 22.367], [5.985, 1.235, 21.275], [9.823, 9.986, 20.782], [3.32, 9.982, 22.373], [8.685, 8.502, 18.71], [6.657, 4.708, 16.763], [0.547, 1.276, 19.149], [1.591, 7.406, 17.59], [3.32, 6.482, 22.376], [5.986, 8.236, 21.275], [10.257, 9.96, 18.667], [5.071, 5.804, 16.307], [0.706, 8.204, 19.228], [9.518, 5.986, 14.9], [2.925, 2.978, 17.201], [3.398, 8.326, 18.097], [5.261, 3.451, 11.898], [1.977, 4.636, 15.978], [1.51, 8.65, 13.034], [2.248, 2.546, 14.72], [7.917, 1.257, 11.498], [10.301, 5.514, 10.834], [0.339, 6.204, 16.538], [4.581, 6.564, 18.447], [1.315, 2.89, 9.98], [8.797, 5.898, 12.962], [6.122, 5.465, 12.145], [9.615, 8.039, 14.826], [4.436, 6.966, 14.498], [7.48, 8.412, 15.55], [8.645, 0.885, 18.438], [1.657, 5.302, 13.207], [0.359, 2.923, 16.896]]}, "structure_after_r2SCAN": {"cell_angstrom": [10.5, 10.5, 28.0], "elements": "O Si O O Si Si O O O O O Si O Si O Si O O Si O O O O Si Si O Si O Si O Si O O O Si Si O O Si O O O Si O Si O Si Si Si O O O Si Si O O O Si O O O O O O O Si O O O O O O O O O Hf Hf O O O O O O O O Hf O O O O O O O Hf O O O O O O Hf Hf O O O O Hf O Hf Hf O O O Hf Hf O O O O Hf O O O Hf O Hf O O O Hf Hf Hf O Hf O Hf O Hf Hf Hf Hf O O Hf O O Gd Gd O O Gd Be O Gd O O O O Gd Gd O Be O", "tags": "1000001100100110001011011011110010101011100100010011000011100010000010102122111222221221122212122111122111111221111212211121222222222211112211111111111111111111111", "positions_angstrom": [[8.33, 9.442, 9.666], [5.124, 1.172, 6.222], [5.323, 3.706, 8.56], [8.865, 1.651, 5.925], [7.66, 2.62, 6.444], [10.136, 1.412, 6.895], [7.377, 10.043, 16.836], [4.097, 0.47, 10.251], [8.237, 4.099, 6.191], [4.528, 6.225, 8.566], [8.235, 4.45, 15.056], [8.641, 9.618, 8.052], [7.549, 8.554, 5.2], [4.9, 0.036, 11.624], [2.682, 3.028, 12.173], [0.167, 6.698, 8.586], [8.772, 8.165, 7.35], [3.753, 8.69, 9.027], [3.012, 10.069, 9.399], [9.89, 0.076, 7.773], [9.551, 1.606, 10.206], [5.162, 1.265, 12.59], [0.75, 8.021, 7.79], [7.557, 6.351, 12.634], [2.34, 9.57, 12.074], [2.434, 0.303, 8.085], [7.222, 8.63, 10.553], [7.773, 7.634, 11.64], [2.122, 3.893, 10.857], [3.503, 4.344, 10.103], [5.025, 7.752, 8.61], [9.002, 6.321, 5.381], [6.244, 2.13, 10.334], [10.246, 2.674, 7.923], [1.842, 2.03, 13.207], [6.013, 2.256, 8.756], [0.197, 2.148, 13.209], [3.163, 4.462, 7.162], [10.234, 2.892, 9.563], [1.368, 5.128, 11.595], [6.395, 9.876, 11.267], [3.552, 1.296, 5.841], [1.809, 5.321, 6.86], [3.982, 9.292, 12.211], [9.44, 5.14, 6.41], [1.423, 5.681, 8.413], [2.34, 0.419, 6.476], [7.727, 3.028, 14.422], [8.935, 7.883, 5.741], [7.305, 10.165, 7.327], [1.901, 9.644, 10.513], [7.414, 2.888, 12.871], [4.047, 4.688, 8.554], [1.264, 8.144, 6.24], [5.156, 1.198, 7.86], [0.493, 4.634, 6.14], [6.212, 7.815, 9.651], [9.808, 1.045, 14.068], [9.718, 4.258, 10.213], [9.471, 5.82, 7.887], [0.996, 1.225, 6.07], [10.416, 8.448, 5.337], [8.71, 1.851, 15.006], [2.024, 6.709, 5.994], [6.22, 2.295, 5.732], [6.49, 9.203, 6.279], [7.465, 2.416, 8.048], [5.609, 8.139, 7.134], [10.33, 6.866, 10.126], [2.268, 9.375, 5.953], [2.141, 0.547, 12.701], [5.518, 10.246, 5.544], [4.876, 4.574, 22.739], [2.846, 5.616, 17.91], [7.361, 9.823, 20.972], [8.836, 2.823, 22.358], [8.703, 6.204, 18.872], [2.968, 0.369, 17.891], [3.312, 5.262, 13.8], [2.111, 2.82, 20.973], [4.879, 8.072, 22.736], [7.358, 2.824, 20.976], [10.083, 2.832, 20.771], [4.879, 1.073, 22.736], [8.251, 6.283, 16.858], [6.246, 4.574, 21.266], [4.836, 9.825, 20.779], [9.927, 4.663, 18.895], [0.781, 9.158, 16.966], [2.111, 6.32, 20.975], [2.436, 1.068, 22.786], [10.131, 1.075, 22.725], [6.276, 0.915, 19.087], [0.998, 4.57, 21.258], [5.715, 3.131, 17.785], [7.69, 8.074, 22.787], [2.436, 4.568, 22.788], [8.226, 3.059, 17.527], [0.838, 4.918, 14.168], [5.471, 8.453, 15.729], [1.139, 8.883, 14.888], [1.001, 8.069, 21.256], [4.832, 6.325, 20.78], [5.12, 0.765, 16.801], [6.908, 5.24, 18.8], [7.04, 7.032, 14.05], [4.037, 9.51, 16.585], [2.628, 7.659, 15.623], [1.891, 1.321, 16.407], [1.001, 1.069, 21.255], [7.692, 1.072, 22.786], [2.73, 10.234, 15.312], [8.969, 0.066, 13.145], [7.395, 9.689, 18.794], [4.32, 1.843, 18.336], [2.436, 8.071, 22.786], [0.313, 0.324, 15.102], [7.36, 6.323, 20.976], [2.114, 9.821, 20.97], [7.01, 1.545, 17.01], [6.299, 8.089, 19.162], [6.455, 2.838, 15.428], [10.129, 4.575, 22.732], [9.902, 2.65, 18.521], [10.131, 8.072, 22.727], [8.837, 6.321, 22.36], [4.831, 2.828, 20.781], [10.084, 6.324, 20.771], [7.689, 4.573, 22.789], [3.582, 2.819, 22.365], [8.837, 9.822, 22.356], [6.248, 1.072, 21.265], [10.087, 9.824, 20.771], [3.583, 9.819, 22.362], [8.927, 8.347, 18.659], [6.899, 4.547, 16.79], [0.786, 1.108, 19.163], [1.796, 7.245, 17.551], [3.583, 6.319, 22.365], [6.249, 8.073, 21.264], [10.527, 9.779, 18.669], [5.309, 5.622, 16.258], [0.961, 8.032, 19.227], [9.786, 5.814, 14.851], [3.081, 2.811, 17.176], [3.593, 8.194, 18.016], [5.291, 3.401, 11.965], [2.319, 4.534, 15.899], [1.578, 8.509, 12.984], [2.342, 2.404, 14.701], [8.009, 1.147, 11.475], [10.304, 5.518, 10.889], [0.567, 6.008, 16.511], [4.818, 6.446, 18.414], [1.36, 2.877, 9.91], [9.055, 5.769, 12.857], [6.259, 5.411, 12.3], [9.864, 7.838, 14.836], [4.778, 6.784, 14.392], [7.771, 8.239, 15.686], [8.91, 0.666, 18.483], [1.916, 5.209, 13.117], [0.47, 2.663, 16.9]]}, "run_times": ["melt and quench of 2 cells with the learned potential PET-MAD, 64 runs (163 atoms): 2,070 to 7,181 s each on 4 vCPUs (AMD EPYC, Intel Xeon).", "r²SCAN relaxation in VASP, 127 runs (163 atoms): 736 to 7,932 s each on 16 vCPUs (AMD EPYC, Intel Xeon).", "HSE06 single point in VASP, 4 runs (163 atoms): 1,262 to 3,246 s each on 16 vCPUs (AMD EPYC)."]}